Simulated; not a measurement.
{"step": "Co(CH3CH(CH3)NC(CH2)NCH(CH3)CH3)(iPr-amd)* → Co(iPr-amd)* + CH3CH(CH3)NC(CH2)NCH(CH3)CH3*", "abbreviations": {"iPr-amd": "N,N'-diisopropylacetamidinate, C8H17N2"}, "face": "CoSi₂(111)", "about": "Part of a network of reactions for the thermal atomic layer deposition of CoSi2 on itself. The slab was cut from the crystal at rev-vdW-DF2's lattice (a = 5.349 Å), and is 10.7 Å thick, with its lowest 50% of atoms held and Si outermost. In rev-vdW-DF2 it had the lowest surface energy of 18 endings of 9 low-index faces that aren't polar, each in its smallest cell, at chemical potentials midway between those of the film's equilibria with its two neighbouring solids. In rev-vdW-DF2's tests of this slab with Cl, CO and an adatom, a finer k-mesh than the energies' moved an energy of adsorption by up to 0.02 eV (1.6%), a wider cell (where the site was the same) by 0.01 eV (1.2%), and more held layers by 0.09 eV (7.5%), where the percentages are of those energies' mean size.", "method": "Plane-wave PAW DFT in our DFT code. rev-vdW-DF2 made the structures and vibrations, from starts that learned potentials proposed, and r²SCAN+rVV10, optB88-vdW and RPBE are single points on those structures. optB88-vdW is close kin to rev-vdW-DF2, so their agreement shows little, and RPBE has no dispersion, so it binds large fragments too weakly. A star marks what is adsorbed. Each fragment is alone in its cell on a clean face, where a film that grows is crowded and rough. Energies are electronic, with no zero-point energy unless they say so. The slab is Co48Si96, with its lowest 72 atoms held, in a cell of 1.49 nm² by 30 Å, with a dipole correction. Its k-mesh is 2×2 shifted for structures and 3×3 shifted for energies, which are extrapolated from a Gaussian smearing of 0.2 eV. Each energy had a search for lower electronic states. rev-vdW-DF2's also tested for a magnet, and the other methods have spin only where it found one. Wavenumbers are with the slab held still, so by the reduced mass the stretch of a bond to one of its atoms is too low, by up to about half where that atom is much the lighter. Reactants and products are each at their lowest found, and apart, from runs that aren't among those timed here. Atoms count as bonded within 1.22 times the sum of their covalent radii plus 0.1 Å, and hollows of different stacking aren't told apart.", "search": "The learned potential PET-MAD began 32 scans, and refined the lowest, which it also tried at 24 other places. Another learned potential climbed from 32 copies of the lowest tops. DFT tried 1 of the lowest paths, and a lower one may exist. Moves between sites and conformers are taken to be faster than the step. One calculator jumped between all these structures, which is the likely cause of any warning on its trajectory's energy.", "known_errors": ["Against 15 barriers of small molecules on Ru, Rh, Ir and NiAl, derived from measurements (three are those of functionals that match molecular beams, one of them RPBE), the mean absolute error was 0.41 eV (46% of the mean size) in rev-vdW-DF2, 0.50 (55%) in r²SCAN+rVV10, 0.35 (39%) in optB88-vdW and 0.16 (18%) in RPBE. On average rev-vdW-DF2 put the 7 from the gas 0.56 eV (77%) too low, the 5 splittings on the surface 0.29 eV (31%) too low and the 3 recombinations 0.28 eV (22%) too high. In rev-vdW-DF2, 29 differences between them of over 0.2 eV (0.87 on average) were 58% off, and 86% had the right sign. So rev-vdW-DF2 missed our pass mark (0.2 eV and 25%, with differences under 50% off and 85% right in sign). RPBE met it. Trends between faces are barely tested. No measured case had a halogen, a precursor or a large ligand, or was on Mo or a silicide.", "In all 26 whole reactions that were checked against tabulated enthalpies (of metal halides, carbonyls and RuO₄), all four methods put the way from the gaseous precursor to the film too far uphill, by a mean 1.6 to 1.9 eV a molecule (47% to 57% of the mean size). Their spread doesn't show this error, and how it's shared among the steps is unknown.", "A random 162 steps were searched again on PET-MAD alone, about three times as hard and from another seed. In rev-vdW-DF2 its top was over 0.1 eV lower (about 14% of a typical barrier) in 24, and that much higher in 11. Only 10 of the lower ones were converged saddles that lead to the products, and those were at most 0.5 eV lower.", "As a test of the program alone, VASP made r²SCAN+rVV10 single points on the same structures for 1099 steps of smaller fragments without spin. Its barriers differed from our DFT code's by a mean 0.004 eV (0.6% of their mean size), and by at most 0.03."], "outcome": "The top is a saddle that was converged on DFT's forces, with a negative curvature along its mode. DFT relaxations from its two sides gave the structures before and after it. Those could stop at 0.05 eV/Å, so either may be a shelf and no true minimum.", "top_above_the_reactants_eV": {"rev-vdW-DF2": 0.63, "r²SCAN+rVV10": 0.66, "optB88-vdW": 0.63, "RPBE": 0.45, "range": "0.21 eV, 35% of their mean size (0.03 eV without RPBE)"}, "reaction_energy_eV": {"rev-vdW-DF2": -1.75, "r²SCAN+rVV10": -1.21, "optB88-vdW": -1.63, "RPBE": -2.23, "range": "1.02 eV, 60% of their mean size (0.54 eV without RPBE)", "signs": "agree"}, "rates": {"about": "By transition-state theory, at kT/h over the highest in free energy of the top and the two sides, with no tunnelling, diffusion or count of equivalent paths. Where two fragments meet, a constant is per site, and is to be multiplied by both coverages. The adsorbate's atoms vibrate harmonically on a rigid slab, with imaginary modes and those under 50 cm⁻¹ raised to that, which understates the entropy of what is loosely bound.", "°C": [200, 300, 400], "forward": {"rev-vdW-DF2_zero_point_change_to_the_top_eV": -0.03, "rev-vdW-DF2_prefactor_over_the_top_at_300_°C_per_s": "1.0e+13", "log10_rate_constant_per_s": {"rev-vdW-DF2": [6.5, 7.7, 8.5], "r²SCAN+rVV10": [6.2, 7.4, 8.3], "optB88-vdW": [6.6, 7.7, 8.5], "RPBE": [8.5, 9.3, 9.9], "range": [2.3, 1.9, 1.6], "range_without_RPBE": [0.4, 0.3, 0.2]}}, "backward": {"rev-vdW-DF2_zero_point_change_to_the_top_eV": -0.04, "rev-vdW-DF2_prefactor_over_the_top_at_300_°C_per_s": "1.6e+12", "log10_rate_constant_per_s": {"rev-vdW-DF2": [-12.7, -8.4, -5.3], "r²SCAN+rVV10": [-7.4, -3.9, -1.5], "optB88-vdW": [-11.4, -7.2, -4.3], "RPBE": [-15.9, -11.0, -7.5], "range": [8.5, 7.1, 6.0], "range_without_RPBE": [5.3, 4.5, 3.8]}}}, "in_rev-vdW-DF2": {"apart": {"Co(CH3CH(CH3)NC(CH2)NCH(CH3)CH3)(iPr-amd)*": "Co to 1 Co and 2 Si; C to 1 Si; N to 1 Co and 1 Si; N to 1 Si", "Co(iPr-amd)*": "Co to 3 Co and 4 Si; N to 1 Si", "CH3CH(CH3)NC(CH2)NCH(CH3)CH3*": "N to 1 Si; N to 1 Co and 1 Si"}, "along_the_path": {"before": {"eV_against_the_top_on_the_structures_mesh": -0.63, "parting_Co1–N17_Å": 1.98, "bonded": "Co to 1 Co and 2 Si; C to 1 Si; N to 1 Co and 1 Si; N to 1 Si"}, "top": {"eV_against_the_top_on_the_structures_mesh": 0.0, "parting_Co1–N17_Å": 2.69, "bonded": "Co to 1 Co and 2 Si; C to 1 Si; N to 1 Co and 1 Si; N to 1 Si"}, "after": {"eV_against_the_top_on_the_structures_mesh": -1.63, "parting_Co1–N17_Å": 4.31, "bonded": "Co to 3 Co and 4 Si; C to 1 Si; N to 1 Co and 1 Si; N to 1 Si"}}, "at_the_top": {"bonds_to_the_slab_Å": {"Co1–Si(s)": [2.22, 2.48], "Co1–Co(s)": [2.47], "C2–Si(s)": [1.96], "N6–Si(s)": [1.84], "N6–Co(s)": [2.15], "N44–Si(s)": [1.87]}, "own_bonds_Å": {"C2–C5": 1.48, "C5–N6": 1.47, "N6–C7": 1.52, "C7–C9": 1.52, "C7–C13": 1.53, "C5–N17": 1.29, "N17–C18": 1.49, "C18–C20": 1.53, "C18–C24": 1.53, "C28–C32": 1.5, "Co1–N33": 1.97, "C32–N33": 1.3, "N33–C34": 1.48, "C34–C36": 1.53, "C34–C40": 1.53, "Co1–N44": 2.15, "C32–N44": 1.43, "N44–C45": 1.5, "C45–C47": 1.53, "C45–C51": 1.53}, "bader_charge_e": -1.54, "bader_charges_e": {"Co1": 0.41, "C2": -0.55, "C5": 0.92, "N6": -1.29, "C7": 0.29, "C9": 0.02, "C13": 0.01, "N17": -1.1, "C18": 0.34, "C20": 0.01, "C24": 0.02, "C28": 0.01, "C32": 0.96, "N33": -1.14, "C34": 0.34, "C36": 0.02, "C40": 0.02, "N44": -1.32, "C45": 0.32, "C47": 0.01, "C51": 0.01}, "work_function_eV": {"clean": 5.15, "with_it": 3.47}, "d_band_centre_of_the_bonded_atoms_when_clean_eV": -1.25, "moment_of_the_cell_μB": 1.3, "largest_move_of_a_slab_atom_Å": 0.24, "wavenumbers_cm-1": "91i 52 60 63 67 87 90 95 101 107 116 124 135 142 154 157 160 171 179 181 191 198 206 216 220 225 228 240 248 257 260 280 308 318 325 340 345 352 367 400 402 410 426 442 444 461 499 526 558 572 574 656 687 691 743 774 775 799 810 854 857 891 894 899 901 903 911 916 919 924 928 935 949 993 1010 1018 1028 1094 1097 1102 1107 1111 1113 1114 1124 1137 1146 1149 1150 1157 1191 1280 1288 1312 1314 1334 1336 1338 1339 1340 1340 1342 1344 1346 1359 1362 1363 1365 1389 1402 1415 1420 1422 1425 1426 1427 1431 1433 1434 1440 1442 1444 1447 1449 1452 1455 1461 1547 1591 2913 2916 2929 2933 2933 2933 2936 2938 2941 2942 2943 2948 2952 2993 2993 2994 2996 2998 3002 3003 3005 3006 3013 3013 3015 3016 3017 3021 3023 3038 3041 3052 3073", "structure_Å": "Co1 0.00 0.00 1.34; C2 -3.49 3.19 1.94; H3 -2.86 3.90 2.48; H4 -4.55 3.35 2.21; C5 -3.07 1.77 2.05; N6 -3.99 0.86 1.36; C7 -5.04 0.29 2.30; H8 -5.77 -0.19 1.62; C9 -4.48 -0.78 3.22; H10 -3.96 -1.56 2.65; H11 -5.31 -1.26 3.76; H12 -3.78 -0.36 3.96; C13 -5.78 1.34 3.12; H14 -6.59 0.83 3.67; H15 -6.25 2.12 2.49; H16 -5.13 1.83 3.86; N17 -2.00 1.29 2.59; C18 -1.23 2.04 3.62; H19 -0.51 1.28 3.99; C20 -0.37 3.22 3.15; H21 -0.96 4.08 2.79; H22 0.24 3.57 3.99; H23 0.30 2.93 2.33; C24 -2.11 2.41 4.81; H25 -2.83 3.20 4.57; H26 -2.67 1.53 5.17; H27 -1.48 2.77 5.64; C28 1.96 -2.69 3.46; H29 2.00 -3.57 2.80; H30 1.56 -3.01 4.43; H31 2.98 -2.32 3.61; C32 1.09 -1.65 2.83; N33 1.23 -0.36 2.84; C34 2.16 0.44 3.67; H35 1.82 1.47 3.52; C36 1.99 0.10 5.16; H37 2.51 0.86 5.76; H38 2.42 -0.87 5.41; H39 0.93 0.10 5.45; C40 3.63 0.41 3.24; H41 3.75 0.81 2.22; H42 4.07 -0.60 3.26; H43 4.20 1.05 3.93; N44 -0.06 -2.02 2.08; C45 -1.18 -2.60 2.90; H46 -2.06 -2.51 2.24; C47 -1.42 -1.79 4.17; H48 -2.32 -2.17 4.68; H49 -0.58 -1.90 4.87; H50 -1.57 -0.73 3.93; C51 -1.00 -4.09 3.22; H52 -1.95 -4.50 3.58; H53 -0.71 -4.65 2.33; H54 -0.24 -4.25 4.01; Co(s) -1.31 -0.33 -0.72; Si(s) -0.13 -2.20 0.22; Si(s) -0.31 1.69 -0.07; Si(s) -3.47 3.58 0.02; Co(s) -4.61 1.60 -0.55; Si(s) -3.42 -0.32 0.06"}}, "run_times": ["a search for a fragment's poses with the learned potential PET-MAD (198 atoms): 2,853 s on 16 vCPUs (AMD EPYC).", "a search for a step's saddles with the learned potential PET-MAD (198 atoms): 4,773 s on 16 vCPUs (AMD EPYC).", "rev-vdW-DF2 search for a saddle and its ends in our DFT code, with the learned potential PET-MAD choosing the steps (198 atoms): 3,111 s on 16 vCPUs (AMD EPYC).", "rev-vdW-DF2 relaxation of a slab in our DFT code (144 atoms): 66 s on 16 vCPUs (AMD EPYC).", "rev-vdW-DF2 single point on a slab in our DFT code, with a search for lower electronic states, 2 runs (144 atoms): 41 to 635 s each on 16 vCPUs (AMD EPYC).", "r²SCAN+rVV10 single point on a slab in our DFT code, with a search for lower electronic states (144 atoms): 256 s on 16 vCPUs (AMD EPYC).", "optB88-vdW single point on a slab in our DFT code, with a search for lower electronic states (144 atoms): 76 s on 16 vCPUs (AMD EPYC).", "RPBE single point on a slab in our DFT code, with a search for lower electronic states (144 atoms): 65 s on 16 vCPUs (AMD EPYC).", "searches for saddles and their ends with a learned potential, and not DFT (198 atoms): 38 s on one shared H100.", "rev-vdW-DF2 single point on a slab in our DFT code, with a search for lower electronic states (198 atoms): 315 s on 32 vCPUs (AMD EPYC).", "r²SCAN+rVV10 single point on a slab in our DFT code, with a search for lower electronic states (198 atoms): 632 s on 32 vCPUs (AMD EPYC).", "optB88-vdW single point on a slab in our DFT code, with a search for lower electronic states (198 atoms): 1,278 s on 32 vCPUs (Intel Xeon).", "RPBE single point on a slab in our DFT code, with a search for lower electronic states (198 atoms): 242 s on 32 vCPUs (AMD EPYC).", "rev-vdW-DF2 force constants of an adsorbate by finite differences in our DFT code, 9 runs (198 atoms): 1,597 to 6,683 s each on 16 vCPUs (AMD EPYC, Intel Xeon)."]}